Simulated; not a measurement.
{"formula": "Na4Hf2Ge3O12", "space_group": "R-3c", "property": "spin–orbit splittings at the band edges", "method": {"name": "r²SCAN with spin–orbit coupling", "program": "dft", "known_error": "In our tests on 11 semiconductors with no atom heavier than tellurium, r²SCAN's split-off energies were typically 5% under the measured ones (in Carrier and Wei, arXiv:cond-mat/0403409), while its gaps are usually too narrow, and its spin splittings have had only one test against measurement (Sakano et al., arXiv:1205.3005)."}, "notes": ["The bands, and so the gap, were made self-consistent with spin–orbit coupling, with no atom moved.", "The crystal has an inversion, which with time reversal keeps every level twofold, so no band's spins are split.", "The remaining notes are on the crystal's structure and ground state.", "The gap in r²SCAN is typically 20 to 30% too narrow, by our tests."], "values": {"r²SCAN_gap_without_the_coupling_eV": 4.44, "r²SCAN_gap_with_the_coupling_eV": 4.44, "valence_top_at": "Γ", "conduction_bottom_at": "Γ", "valence_spin_splitting_meV": 0, "valence_spin_splitting_coefficient_α_eV_Å": 0, "conduction_spin_splitting_meV": 0, "conduction_spin_splitting_coefficient_α_eV_Å": 0}, "structure": {"cell": {"a": 9.455, "c": 22.271}, "sites": [["Na", "6b", 0, 0, 0], ["Na", "18e", 0.3788, 0, 0.25], ["Hf", "12c", 0, 0, 0.1435], ["Ge", "18e", 0.7054, 0, 0.25], ["O", "36f", 0.019, 0.1784, 0.4188], ["O", "36f", 0.0162, 0.1965, 0.6863]], "relaxed_in": "r²SCAN", "starting_structure": "a measured one from the Crystallography Open Database"}, "ground_state": {"method": "r²SCAN", "program": "dft", "energy_above_hull_meV_per_atom": 9, "magnetic_order": "none"}, "notes_on_the_results": {"notes": ["Without the coupling, neither edge is a threefold level that lies clear of the other bands, so no split-off energy is given."]}, "run_times": {"this_property": ["r²SCAN+SOC single point with band energies (42 atoms, 16 k-points, with a search for the band edges over many further k-points): 27 s on 16 vCPUs (AMD EPYC)."]}}